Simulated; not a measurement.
{"formula": "Sc5In2Sb", "space_group": "I4/mcm", "property": "magnetic moments under pressure", "method": {"name": "r²SCAN, from cells of slightly less and more volume with the shape and atoms relaxed, at 0 K", "program": "dft", "known_error": "In our tests of r²SCAN on three strongly magnetic metals, the net moment's fall with pressure was within 12% of the measured one in two of them, but three times too small in YFe₂, and in 29 crystals whose d ln m/d ln V was 1 or more, another meta-GGA found no magnetic order in half, and typically differed by a factor of two in the rest."}, "notes": ["The values leave out spin–orbit coupling."], "caution": "The crystal's structure or ground state is in some doubt; see the notes after the results.", "structure": {"cell": {"a": 7.685, "c": 12.688}, "sites": [["Sc", "4c", 0, 0, 0], ["Sc", "16l", 0.1583, 0.6583, 0.1544], ["In", "8h", 0.3626, 0.8626, 0], ["Sb", "4a", 0, 0, 0.25]], "relaxed_in": "r²SCAN", "starting_structure": "a guess, made by putting other elements into a known structure and scaling its cell"}, "values": {"log_moment_slope_with_log_volume": -0.34, "hydrostatic_bulk_modulus_GPa": 68.2}, "ground_state": {"method": "r²SCAN", "program": "dft", "energy_above_hull_meV_per_atom": 66, "magnetic_order": "ferromagnetic"}, "notes_on_the_results": {"notes": ["With 2% less and more volume (steps of 0.02 in ln V), and the shape and atoms relaxed, in the same magnetic order, the pressure changes by +1.42 and −1.31 GPa, which is a bulk modulus of 68.2 GPa. Each 1% of volume changes a by 0.18% and c by 0.64%.", "The integral of the spin density's size, which is 0.33 μB per atom, changes by +0.53% when squeezed and by −0.85% when stretched, so d ln m/d ln V is −0.34. The net moment changes by +0.024 and −0.034 μB per formula unit.", "The remaining notes are on the crystal's structure and ground state.", "DFT often gives a metal weak moments that the real one lacks, so this one's may not be real."]}, "run_times": {"this_property": ["r²SCAN relaxation in a fixed cell, 7 runs (16 atoms, 245 k-points, spin-polarised): from 25 s (2 steps) to 68 s (1 step) on 16 vCPUs (Intel Xeon), summing to 5.1 min."]}}